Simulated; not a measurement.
{"formula": "Ag2MgSiS4", "space_group": "I-4", "property": "Bader charges", "method": {"name": "r²SCAN, with Bader's analysis of the density", "program": "our DFT code", "known_error": "In our tests on over 100 crystals, our DFT code's and VASP's mean charges of an element differed by 0.01 e in the median, and by about 0.3 e at most, in perchlorates, where our DFT code's match a calculation with all the electrons."}, "notes": ["A Bader charge is not an oxidation state: in a salt it's usually smaller, and in an alloy it also counts how the atoms share the space.", "Our own script averages the atoms' charges, and gives any maximum of the density on a bond between two like atoms of a non-metal or metalloid to those atoms.", "The remaining notes are on the crystal's structure and ground state.", "r²SCAN puts Cu's and Ag's filled d levels too high, so such a compound's gap is typically 0.6 to 1.1 eV too narrow, and can close."], "values": {"mean_charges_e": {"Ag": 0.44, "Mg": 1.68, "Si": 2.69, "S": -1.31}, "mean_basin_volumes_Å3": {"Ag": 22.1, "Mg": 6.3, "Si": 5.8, "S": 29.2}}, "structure": {"cell": {"a": 5.713, "c": 10.619}, "sites": [["Ag", "2a", 0, 0, 0], ["Ag", "2c", 0, 0.5, 0.25], ["Mg", "2b", 0, 0, 0.5], ["Si", "2d", 0, 0.5, 0.75], ["S", "8g", 0.2089, 0.276, 0.6348]], "relaxed_in": "r²SCAN", "starting_structure": "a calculated one from the Alexandria database"}, "ground_state": {"method": "r²SCAN", "program": "our DFT code", "energy_above_hull_meV_per_atom": 6, "magnetic_order": "none"}, "run_times": {"this_property": ["Our DFT code, r²SCAN single point with Bader charges (8 atoms, 245 k-points): 13 s on 4 vCPUs (AMD EPYC)."]}}